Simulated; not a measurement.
{"formula": "Rh3Pd2Pt4", "space_group": "C2/m", "property": "plasma frequency and Fermi velocity", "method": {"name": "r²SCAN", "program": "The DFT code and BoltzTraP2 26.3.1", "known_error": "In our tests on 28 metals, its plasma frequencies missed the measured ones by 13% in the median and were mostly too high, most of all in the magnets Fe and FeSn, at 1.7 and 2.6 times the measured."}, "notes": ["The sums over the Fermi surface are at 300 K, without spin–orbit coupling. The plasma frequency is Drude's, unscreened. All electrons are taken to have one mean free path λ, which isn't calculated. Correlations that make electrons heavier are left out.", "These are the figures of the magnetic order that is given, and can change much with that order.", "The remaining notes are on the crystal's structure and ground state.", "The magnetic orders were compared without spin–orbit coupling, which is strong on Rh, and can change which is lowest.", "r²SCAN can give a metal moments that are too large, or that the real one lacks, and can choose the wrong order."], "caution": "Some of these results are doubtful; see the notes after them.", "values": {"plasma_frequency_eV": 5.78, "rms_fermi_velocity_1e5_m_per_s": 4.13, "resistivity_times_mean_free_path_1e-16_ohm_m2": 7.11, "lowest_plasma_frequency_eV": 5.31, "highest_plasma_frequency_eV": 6.16, "resistivity_times_mean_free_path_along_best_axis_1e-16_ohm_m2": 6.37, "resistivity_times_mean_free_path_along_worst_axis_1e-16_ohm_m2": 8.23, "spin_polarisation_of_current_percent": -4}, "structure": {"cell": {"a": 11.71, "b": 3.896, "c": 6.153, "beta": 108.4}, "sites": [["Rh", "2a", 0, 0, 0], ["Rh", "4i", 0.1095, 0, 0.6651], ["Pd", "4i", 0.3349, 0, 0.9988], ["Pt", "4i", 0.2231, 0, 0.3328], ["Pt", "4i", 0.4466, 0, 0.6664]], "relaxed_in": "r²SCAN", "starting_structure": "a calculated one from the Alexandria database"}, "ground_state": {"method": "r²SCAN", "program": "dft", "energy_above_hull_meV_per_atom": 31, "magnetic_order": "ferromagnetic"}, "notes_on_the_results": {"notes": ["The plasma frequency is 6.16 eV along b, 5.83 at 12° from c and 5.31 at 12° from the normal to the bc plane, with a root mean square of 5.78.", "The resistivity times λ is 6.37 × 10⁻¹⁶ Ω m² along b, 6.97 at 11° from c and 8.23 at 11° from the normal to the bc plane, with a harmonic mean of 7.11.", "The mean plasma frequency is 4.01 eV for the majority spin and 4.17 eV for the minority spin, which add in squares. In these sums the two spins have 0.54 and 0.57 states per eV and atom, with root-mean-square velocities of 4.11 and 4.16 × 10⁵ m/s. With one relaxation time, the current's spin polarisation is 4%, in favour of the minority spin.", "These figures aren't quite converged: between the two densest k-meshes that were used, the lowest, the middle and the highest plasma frequency differ by 0.24, 0.23 and 0.25 eV, and their root mean square by 4%.", "A check of the slopes at some points suggests that the interpolation makes the plasma frequency about 5% too low."]}, "run_times": {"this_property": ["r²SCAN single point with band energies, 40 runs (9 atoms, 720 k-points, spin-polarised): from 20 s (bands at 419 k-points) to 1.9 min (bands at 454 k-points) on 16 vCPUs, summing to 26 min.", "BoltzTraP2, band interpolation and Boltzmann transport, 3 runs (9 atoms): from 19 s (22 bands, 164 irreducible k-points) to 36 s (22 bands, 1,171 irreducible k-points) on 4 vCPUs (AMD EPYC), summing to 85 s.", "BoltzTraP2, band interpolation and Boltzmann transport, 2 runs (9 atoms, 22 bands): 62 s (3,350 irreducible k-points) and 6.4 min (10,432 irreducible k-points) on 32 vCPUs.", "Together these used 11 vCPU-hours."]}}